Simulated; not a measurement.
{"formula": "Cs2NaRuOF5", "space_group": "I4mm", "property": "relaxed structure and formation energy", "method": {"name": "r²SCAN", "program": "dft", "known_error": "On oxides and halides in our tests, it missed measured formation enthalpies by 0.07 eV per atom and volumes by 1% on average. Its competing phases and elements may have used any of our builds. Put on one zero, their energies agreed within 0.13 meV per atom in nine of ten, but about one magnetic run in fifty ended in another state."}, "notes": ["A learned potential took the relaxation's first steps, and DFT finished it. No distortion of lower symmetry was looked for, except any that an order of spins or orbitals brings, so the crystal may be unstable against one.", "The hull is built from a list of measured and predicted phases of these elements, in the same method. Most of those were relaxed by a learned potential and then loosely by DFT, which in a few left the potential's cell as it was.", "In our tests the cohesive energies of 22 transition metals missed by 0.4 eV per atom on average, and a compound carries its elements' errors in proportion.", "A label such as F1 counts that element's sites, in the structure's order.", "Our list of phases has no other structure of this formula, so none was compared.", "Its gap is called direct or indirect in the zone of the magnetic cell, which is twice as large as the crystal's primitive cell and folds its bands.", "The calculation leaves out spin–orbit coupling, which is strong on Ru, and can change or remove the moments, and with them the order and any gap.", "r²SCAN can choose the wrong magnetic order, or give one to a crystal that really has none."], "caution": "Some of these results are doubtful; see the notes after them.", "structure": {"cell": {"a": 6.23, "c": 8.674}, "sites": [["Cs", "4b", 0, 0.5, 0], ["Na", "2a", 0, 0, 0.25], ["Ru", "2a", 0, 0, 0.7398], ["O", "2a", 0, 0, 0.5353], ["F", "2a", 0, 0, 0.9784], ["F", "8c", 0.229, 0.229, 0.7513]], "relaxed_in": "r²SCAN", "before_relaxation": {"source": "a calculated one from the Open Quantum Materials Database", "space_group": "I4mm", "cell": {"a": 6.079, "c": 8.495}, "sites": [["Cs", "4b", 0, 0.5, 0], ["Na", "2a", 0, 0, 0.2496], ["Ru", "2a", 0, 0, 0.7401], ["O", "2a", 0, 0, 0.5276], ["F", "2a", 0, 0, 0.983], ["F", "8c", 0.235, 0.235, 0.7513]]}}, "values": {"formation_energy_eV_per_atom": -2.515, "energy_above_hull_meV_per_atom": 5, "cohesive_energy_eV_per_atom": 4.11, "band_gap_eV": 1.63, "gap_is_direct": true, "least_direct_gap_eV": 1.63, "density_g_per_cm3": 4.94, "volume_Å3_per_atom": 16.83, "magnetic_order": "antiferromagnetic", "kind_of_order_is_decided_in_this_method": true, "net_moment_μB_per_formula_unit": 0.0, "dimensions_of_bonding": 3, "is_polar": true, "nearest_neighbours_Å": {"Ru–O": 1.77, "Ru–F": 2.02, "Na–F": 2.36, "Cs–F": 3.09}, "neighbours": {"Cs": "10 F (4 at 3.09, 4 at 3.10 and 2 at 3.12 Å) and 2 O at 3.13 Å [CsF₁₀O₂ cuboctahedron]", "Na": "5 F (1 at 2.36 and 4 at 2.39 Å) and 1 O at 2.48 Å [NaF₅O octahedron]", "Ru": "1 O at 1.77 Å and 5 F (4 at 2.02 and 1 at 2.07 Å) [RuOF₅ octahedron, uneven bonds]", "O": "1 Ru at 1.77 Å, 1 Na at 2.48 Å and 4 Cs at 3.13 Å", "F1": "1 Ru at 2.07 Å, 1 Na at 2.36 Å and 4 Cs at 3.12 Å", "F2": "1 Ru at 2.02 Å, 1 Na at 2.39 Å and 4 Cs (2 at 3.09 and 2 at 3.10 Å)"}, "shortest_distances_of_other_pairs_Å": {"Cs–Ru": 3.75, "Cs–Na": 3.8}, "lowest_mixture_of_other_formulas": [{"formula": "Cs4Ru2OF10", "space_group": "Pbca", "share_of_atoms": 0.567, "formation_energy_eV_per_atom": -2.522, "structure_is_by_analogy": true}, {"formula": "NaF", "space_group": "Fm-3m", "share_of_atoms": 0.2, "formation_energy_eV_per_atom": -2.951, "structure_is_from": "the Materials Project"}, {"formula": "CsF", "space_group": "Fm-3m", "share_of_atoms": 0.133, "formation_energy_eV_per_atom": -2.856, "structure_is_from": "the Materials Project"}, {"formula": "RuO2", "space_group": "P4_2/mnm", "share_of_atoms": 0.1, "formation_energy_eV_per_atom": -1.193, "structure_is_from": "the Materials Project"}], "energy_above_that_mixture_meV_per_atom": 5}, "notes_on_the_results": {"notes": ["Through its 1 O and 5 F, Na shares corners with 6 Ru. Through its 1 O and 5 F, Ru shares corners with 6 Na. That count leaves out Cs.", "The formation energy is relative to bcc Cs, bcc Na, hcp Ru, O₂ molecules and F₂ molecules.", "Without a U, the gap in r²SCAN of a compound with moments on an open d shell can be several times too narrow."]}, "run_times": {"relaxation_and_ground_state": ["The learned potential PET-MAD, first guess at the structure, which DFT may not use (10 atoms): 12 s on 4 vCPUs (Intel Xeon).", "r²SCAN single point, 8 runs: from 8 s (10 atoms, 75 k-points, light settings) to 30 s (10 atoms, 6×6×6 k-mesh, spin-polarised) on 4 vCPUs (Intel Xeon), summing to 2.2 min.", "r²SCAN single point (20 atoms, 108 k-points, spin-polarised): 26 s on 16 vCPUs (Intel Xeon).", "r²SCAN relaxation (10 atoms, 75 k-points, spin-polarised, 5 steps): 25 s on 4 vCPUs (Intel Xeon).", "r²SCAN single point with band energies, 2 runs (20 atoms, 108 k-points, spin-polarised): 24 s (bands at 17 k-points) and 46 s (bands at 59 k-points) on 16 vCPUs (Intel Xeon).", "Together these used 37 vCPU-minutes."]}}